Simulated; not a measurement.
{"formula": "Rb2S2", "space_group": "P-62m", "property": "point defect", "of": {"defect": "Se on S's site", "site": ["S", "4h", "1/3", "2/3", 0.1786]}, "method": {"name": "r²SCAN+rVV10 supercell at one k-point, searched from several starting structures in PBEsol, corrected for its size, and set against HSE06's band edges", "program": "VASP 6.6.1, with our DFT code for the band edges and the permittivity, and pydefect 0.10.1 for the correction"}, "notes": ["Charges from +2 to −2 were calculated, in a supercell of 48 atoms whose images lie 10.7 Å apart. There, at one mean-value k-point, away from Γ, VASP relaxed 16 defect structures with PBEsol, and then, with r²SCAN+rVV10, the best at each charge that the defect held. A relaxation stops, often at its first step in the second functional, once it is predicted to gain under 4 meV more in the first or 8 meV in the second, and that gain is counted. One that runs out of steps may have up to 50 meV left. The size correction (after Kumagai and Oba) uses a static permittivity of 4.7 to 6.4 by axis. Of two sites it is on the one that is lowest at a charge of 0, by 0.04 eV in PBEsol. Its other charges were started only there, and on another site its levels may differ.", "An electron that might trap itself beside it wasn't sought. Only the nearest neighbours are listed, so longer bonds may be left out. HSE06 often makes so wide a gap too narrow, by a few tenths of an eV or, in the widest, by over 2 eV, so levels may lie further from one edge or both than is given, and one just inside the true gap may be missed. The edges' error also passes into the formation energies of charged states, and of those with a shallow or localised carrier.", "The remaining notes are on the crystal's structure and ground state.", "The gap in r²SCAN+rVV10 is typically 20 to 30% too narrow, by our tests."], "caution": "Some of these results are doubtful; see the notes after them.", "structure": {"cell": {"a": 8.855, "c": 5.981}, "sites": [["Rb", "3f", 0.3054, 0, 0], ["Rb", "3g", 0.6408, 0, 0.5], ["S", "2e", 0, 0, 0.3228], ["S", "4h", "1/3", "2/3", 0.1786]], "relaxed_in": "r²SCAN+rVV10", "starting_structure": "a calculated one from the Materials Project"}, "values": {"host_band_gap_eV": 2.67, "stable_charges": [0], "further_charges_may_be_stable": true, "transition_levels": [], "formation_energy_with_fermi_level_at_valence_band_top_eV": {"0": 0.12}, "formation_energy_with_fermi_level_in_mid_gap_eV": 0.12, "growth_for_these_energies": {"favours_the_defect": "most", "chemical_potentials_from_elements_at_0_K_eV": {"Se": -0.64, "S": -0.61}, "in_equilibrium_with": ["solid Rb₂Se₂ (structure by analogy)"]}}, "ground_state": {"method": "r²SCAN+rVV10", "program": "our DFT code", "energy_above_hull_meV_per_atom": 0, "magnetic_order": "none"}, "notes_on_the_results": {"notes": ["Aligned by the mean electrostatic potential, HSE06's valence-band top lies 0.43 eV below r²SCAN+rVV10's, and its conduction-band bottom 0.40 eV above r²SCAN+rVV10's, whose gap is 1.85 eV with the supercell's settings. Unless it is said below, a deep level stays put while those edges move, so its depth changes by that edge's shift.", "At a charge of 0, it has 1 S at 2.28 Å, where S had 1 S at 2.14 Å. At a charge of −2, it has 1 S at 2.37 Å, where S had 1 S at 2.14 Å (of which 1 S is now 3.16 Å away), and lies 0.6 Å off the site, and one S atom has moved 0.9 Å towards the defect's site. At a charge of +1 the defect has the localised hole. It is shared by two S that were already bonded, and hold 43% of its orbital each. Their bond shortens from 2.13 to 2.01 Å. The first S's 6 bonds to Rb, of 3.26 to 3.43 Å, lengthen by between 0.06 and 0.18 Å.", "The following capture's numbers are only for information, and aren't settled, since the energy of one of its two charges isn't. At a charge of −2 the defect can capture a hole from the valence-band top, which frees 1.64 eV. Its luminescence isn't settled, since with the atoms held the charge of −1 didn't stay on the defect, so these numbers are only for information. The atoms then move, by 9.2 amu^½ Å in mass-weighted distance, and give 0.51 eV to phonons, so the emission peaks at 1.13 eV. Of that relaxation, 0.09 eV is the correction for the cell's size, mostly for the ions' polarisation beyond it. The motion and its forces are only those within the cell. By the forces that set off that motion, the phonons' mean energy is 10 meV, and so the Huang–Rhys factor is 49. That makes the band 0.17 eV wide at half its height in the cold, and 0.39 eV at 300 K. The two states' parabolas cross 0.62 eV up, which is the classical barrier to capture without light. Any error in HSE06's gap passes into these energies. This capture is at the level (−1/−2), 1.64 eV above the valence-band top and 1.03 eV below the conduction-band bottom. That isn't among the levels above, since the state at a charge of −1 misses being stable by 0.34 eV where it comes nearest. In that state, with one unpaired electron and 82% of the atoms' spin on one S and one Se, it has 2 S at 2.92 to 3.46 Å and 6 Rb at 3.31 Å, where S had 1 S at 2.14 Å and 6 Rb at 3.26 to 3.43 Å, and lies 0.4 Å off the site.", "At a charge of −2, but for the move of the conduction-band bottom to HSE06's, electrons are bound hardly more deeply than in the perfect crystal, if at all, and may lie on the host. So that charge isn't counted. A hole traps itself beside it by 0.44 eV, and in the perfect crystal by 0.39 eV, so the defect hardly binds it, and the energy and levels at a charge of +1 aren't counted. Whether a charge more negative than 0 is stable isn't known, since that turns on an energy that this method can't give.", "These numbers aren't settled, and are only for information. With the Fermi level at the valence-band top, the formation energy came out at −0.32 eV at a charge of +1, 2.45 eV at −1 and 4.09 eV at −2. A localised carrier's energy is from an orbital of the distorted cell without it, and moves with its band edge from r²SCAN to HSE06. Counted from the valence-band top, the runs put the level (+1/0) at 0.44 eV and the level (0/−2) at 1.98 eV.", "Another form of this crystal is 1 meV per atom lower, so this one may be unstable to a distortion that this supercell can't hold."], "on_the_method": {"known_error": "This sort of defect wasn't checked systematically, but donors' levels deeper than 0.1 eV were 0.4 eV from measured ones on average, and anion vacancies' 0.6 eV; formation energies were 0.5 eV off for Schottky and Frenkel pairs, nearly all in halides, and a like calculation of neutral oxygen vacancies was 0.8 eV off."}}, "run_times": {"this_property": ["Our DFT code, r²SCAN single point, 2 runs (12 atoms): 10 s (36 k-points) and 16 s (175 k-points) on 4 vCPUs (AMD EPYC).", "Our DFT code, r²SCAN single point with band energies (12 atoms, 36 k-points, bands at 45 k-points): 9 s on 16 vCPUs (AMD EPYC).", "Our DFT code, r²SCAN single point with band energies, 2 runs (12 atoms, 36 k-points): 13 s (bands at 13 k-points) and 15 s (bands at 11 k-points) on 4 vCPUs (AMD EPYC).", "Our DFT code, HSE06 single point (12 atoms, 36 k-points): 38 s on 16 vCPUs (AMD EPYC).", "Our DFT code, r²SCAN single point with band energies (12 atoms, 80 k-points, bands at 4 k-points): 12 s on 4 vCPUs (AMD EPYC).", "Our DFT code, r²SCAN DFPT Γ-point phonons, permittivity and Born charges with their ground state (12 atoms, 45 k-points, further k-points of its own for the field's response): 40 s on 16 vCPUs (AMD EPYC).", "pydefect, finite-size charge corrections, 30 runs: 2 to 5 s each on 4 vCPUs, summing to 1.7 min.", "Its runs, timed or not, include those on the perfect crystal, and any on an element, but not those behind its hull of competing phases."]}}